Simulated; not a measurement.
{"formula": "Cs3HgBr5", "space_group": "Pnma", "property": "electric field gradients and quadrupole couplings", "method": {"name": "r²SCAN+rVV10", "program": "dft", "known_error": "These runs use's own PAW data, which differ from the ground state's."}, "notes": ["The gradients are for atoms at rest. Vzz is the tensor's principal value of largest size. A coupling is the size of eQVzz/h, for the isotope's tabulated quadrupole moment Q (Stone, IAEA, INDC(NDS)-0833, 2021). A site's number counts its element's sites in the structure's order.", "Spin–orbit coupling is left out, which can move the gradients at and beside Hg. In our tests it moved some heavy elements' by next to nothing, and Bi's in Bi₂Se₃ by over half.", "We haven't compared a gradient at Hg with measurement, so the known error doesn't cover it.", "The remaining notes are on the crystal's structure and ground state.", "The gap of a halide in r²SCAN+rVV10 is typically 25 to 35% too narrow, by our tests.", "With spin–orbit coupling a gap in r²SCAN+rVV10 is usually too narrow, so it needn't be nearer the real one than the gap without."], "caution": "The crystal's structure or ground state is in some doubt; see the notes after the results.", "structure": {"cell": {"a": 9.189, "b": 11.205, "c": 13.847}, "sites": [["Cs", "4c", 0.0756, 0.25, 0.0511], ["Cs", "8d", 0.0786, 0.0162, 0.3308], ["Hg", "4c", 0.1996, 0.25, 0.6113], ["Br", "4c", 0.1226, 0.25, 0.7939], ["Br", "4c", 0.321, 0.25, 0.2619], ["Br", "4c", 0.4557, 0.25, 0.9944], ["Br", "8d", 0.188, 0.545, 0.0641]], "relaxed_in": "r²SCAN+rVV10", "starting_structure": "a measured one from the Crystallography Open Database"}, "values": {"sites": {"Cs1": {"Vzz_1e21_V_per_m2": -2.35, "asymmetry": 0.76, "isotope": "133Cs", "quadrupole_coupling_size_MHz": 0.195, "highest_NQR_line_MHz": 0.039}, "Cs2": {"Vzz_1e21_V_per_m2": -3.76, "asymmetry": 0.34, "isotope": "133Cs", "quadrupole_coupling_size_MHz": 0.312, "highest_NQR_line_MHz": 0.066}, "Hg": {"Vzz_1e21_V_per_m2": 9.05, "asymmetry": 0.76, "Vzz_axis": "at 69° to its shortest bond (to Br)", "isotope": "201Hg", "quadrupole_coupling_size_MHz": 84.7, "highest_NQR_line_MHz": 46.3}, "Br1": {"Vzz_1e21_V_per_m2": 29.3, "asymmetry": 0.09, "isotope": "79Br", "quadrupole_coupling_size_MHz": 219, "highest_NQR_line_MHz": 109}, "Br2": {"Vzz_1e21_V_per_m2": -2.47, "asymmetry": 0.73, "isotope": "79Br", "quadrupole_coupling_size_MHz": 18.4, "highest_NQR_line_MHz": 10.0}, "Br3": {"Vzz_1e21_V_per_m2": 24.5, "asymmetry": 0.13, "isotope": "79Br", "quadrupole_coupling_size_MHz": 183, "highest_NQR_line_MHz": 91.8}, "Br4": {"Vzz_1e21_V_per_m2": 30.7, "asymmetry": 0.06, "isotope": "79Br", "quadrupole_coupling_size_MHz": 229, "highest_NQR_line_MHz": 115}}}, "ground_state": {"method": "r²SCAN+rVV10", "program": "dft", "energy_above_hull_meV_per_atom": 0, "magnetic_order": "none"}, "notes_on_the_results": {"notes": ["The remaining notes are on the crystal's structure and ground state.", "The ground state's band edges weren't searched for again with spin–orbit coupling, so its gap with that may be too wide."]}, "run_times": {"this_property": ["r²SCAN+rVV10 single point with electric field gradients (36 atoms, 36 k-points): 1.9 min on 4 vCPUs (Intel Xeon)."]}}